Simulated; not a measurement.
{"step": "CH3CCHC(CH2)O* + O* → CH3CCHC(CH)O* + OH*", "face": "Mo(321)", "about": "Part of a network of reactions for the thermal atomic layer deposition of Mo on itself. The slab was cut from the crystal at rev-vdW-DF2's lattice (a = 3.149 Å), and is 8.2 Å thick, with its lowest 45% of atoms held. It has narrow (110) terraces, between close-packed steps. In rev-vdW-DF2's tests of this slab with Cl, CO and an adatom, a finer k-mesh than the energies' moved an energy of adsorption by up to 0.02 eV (0.9%), a wider cell (where the site was the same) by 0.010 eV (0.5%), and more held layers by 0.007 eV (0.4%), where the percentages are of those energies' mean size.", "method": "Plane-wave PAW DFT in our DFT code. rev-vdW-DF2 made the structures and vibrations, from starts that learned potentials proposed, and r²SCAN+rVV10, optB88-vdW and RPBE are single points on those structures. optB88-vdW is close kin to rev-vdW-DF2, so their agreement shows little, and RPBE has no dispersion, so it binds large fragments too weakly. A star marks what is adsorbed. Each fragment is alone in its cell on a clean face, where a film that grows is crowded and rough. Energies are electronic, with no zero-point energy unless they say so. The slab is Mo66, with its lowest 30 atoms held, in a cell of 1.11 nm² by 25 Å, with a dipole correction. Its k-mesh is 2×2 shifted for structures and 3×3 for energies, which are extrapolated from a Gaussian smearing of 0.2 eV. Each energy had a search for lower electronic states. rev-vdW-DF2's also tested for a magnet, and the other methods have spin only where it found one. Wavenumbers are with the slab held still, so by the reduced mass the stretch of a bond to one of its atoms is too low, by up to about half where that atom is much the lighter. Reactants and products are each at their lowest found, and apart, from runs that aren't among those timed here. Atoms count as bonded within 1.22 times the sum of their covalent radii plus 0.1 Å, and hollows of different stacking aren't told apart.", "search": "The learned potential PET-MAD began 18 scans and 40 guesses with the bonds half made, and refined the lowest, which it also tried at 24 other places. Another learned potential climbed from 32 copies of the lowest tops. DFT tried 4 of the lowest paths, and a lower one may exist. Moves between sites and conformers are taken to be faster than the step. One calculator jumped between all these structures, which is the likely cause of any warning on its trajectory's energy.", "known_errors": ["Against 15 barriers of small molecules on Ru, Rh, Ir and NiAl, derived from measurements (three are those of functionals that match molecular beams, one of them RPBE), the mean absolute error was 0.41 eV (46% of the mean size) in rev-vdW-DF2, 0.50 (55%) in r²SCAN+rVV10, 0.35 (39%) in optB88-vdW and 0.16 (18%) in RPBE. On average rev-vdW-DF2 put the 7 from the gas 0.56 eV (77%) too low, the 5 splittings on the surface 0.29 eV (31%) too low and the 3 recombinations 0.28 eV (22%) too high. In rev-vdW-DF2, 29 differences between them of over 0.2 eV (0.87 on average) were 58% off, and 86% had the right sign. So rev-vdW-DF2 missed our pass mark (0.2 eV and 25%, with differences under 50% off and 85% right in sign). RPBE met it. Trends between faces are barely tested. No measured case had a halogen, a precursor or a large ligand, or was on Mo or a silicide.", "A random 162 steps were searched again on PET-MAD alone, about three times as hard and from another seed. In rev-vdW-DF2 its top was over 0.1 eV lower (about 14% of a typical barrier) in 24, and that much higher in 11. Only 10 of the lower ones were converged saddles that lead to the products, and those were at most 0.5 eV lower.", "As a test of the program alone, VASP made r²SCAN+rVV10 single points on the same structures for 1099 steps of smaller fragments without spin. Its barriers differed from our DFT code's by a mean 0.004 eV (0.6% of their mean size), and by at most 0.03."], "outcome": "The top is a saddle that was converged on DFT's forces, with a negative curvature along its mode. DFT relaxations from its two sides gave the structures before and after it. Those could stop at 0.05 eV/Å, so either may be a shelf and no true minimum.", "top_above_the_reactants_eV": {"rev-vdW-DF2": 1.32, "r²SCAN+rVV10": 1.41, "optB88-vdW": 1.48, "RPBE": 1.7, "range": "0.38 eV, 26% of their mean size (0.16 eV without RPBE)"}, "reaction_energy_eV": {"rev-vdW-DF2": 0.37, "r²SCAN+rVV10": 0.41, "optB88-vdW": 0.47, "RPBE": 0.57, "range": "0.20 eV, 44% of their mean size (0.10 eV without RPBE)", "signs": "agree"}, "rates": {"about": "By transition-state theory, at kT/h over the highest in free energy of the top and the two sides, with no tunnelling, diffusion or count of equivalent paths. Where two fragments meet, a constant is per site, and is to be multiplied by both coverages. The adsorbate's atoms vibrate harmonically on a rigid slab, with imaginary modes and those under 50 cm⁻¹ raised to that, which understates the entropy of what is loosely bound.", "°C": [200, 300, 400], "forward": {"rev-vdW-DF2_zero_point_change_to_the_top_eV": -0.17, "rev-vdW-DF2_prefactor_over_the_top_at_300_°C_per_s": "3.4e+12", "log10_rate_constant_per_s": {"rev-vdW-DF2": [0.2, 2.4, 3.9], "r²SCAN+rVV10": [-0.8, 1.6, 3.2], "optB88-vdW": [-1.4, 1.0, 2.8], "RPBE": [-3.8, -0.9, 1.1], "range": [4.0, 3.3, 2.8], "range_without_RPBE": [1.6, 1.4, 1.1]}}, "backward": {"rev-vdW-DF2_zero_point_change_to_the_top_eV": -0.11, "rev-vdW-DF2_prefactor_over_the_top_at_300_°C_per_s": "2.7e+12", "log10_rate_constant_per_s": {"rev-vdW-DF2": [3.5, 5.1, 6.2], "r²SCAN+rVV10": [3.0, 4.6, 5.8], "optB88-vdW": [2.9, 4.6, 5.7], "RPBE": [1.6, 3.5, 4.8], "range": [1.9, 1.6, 1.4], "range_without_RPBE": [0.6, 0.5, 0.5]}}}, "in_rev-vdW-DF2": {"apart": {"CH3CCHC(CH2)O*": "C to 2 Mo (×3); O to 2 Mo; C to 3 Mo; C to 1 Mo", "O*": "O to 3 Mo", "CH3CCHC(CH)O*": "C to 3 Mo (×2); H to 1 Mo (×2); C to 2 Mo; O to 2 Mo; C to 1 Mo (×2)", "OH*": "O to 2 Mo"}, "along_the_path": {"before": {"eV_against_the_top_on_the_structures_mesh": -0.87, "parting_C1–H2_Å": 1.1, "forming_H2–O13_Å": 2.3, "bonded": "C to 2 Mo (×2); H to 1 Mo (×2); O to 2 Mo; C to 1 Mo (×2); C to 3 Mo; O to 3 Mo"}, "top": {"eV_against_the_top_on_the_structures_mesh": 0.0, "parting_C1–H2_Å": 1.54, "forming_H2–O13_Å": 1.27, "bonded": "C to 3 Mo (×2); H to 1 Mo (×3); C to 2 Mo; O to 2 Mo; C to 1 Mo (×2); O to 3 Mo"}, "after": {"eV_against_the_top_on_the_structures_mesh": -0.62, "parting_C1–H2_Å": 3.15, "forming_H2–O13_Å": 0.97, "bonded": "C to 3 Mo (×2); H to 1 Mo (×2); C to 2 Mo; O to 2 Mo; C to 1 Mo (×2); O to 3 Mo"}}, "at_the_top": {"bonds_to_the_slab_Å": {"C1–Mo(s)": [2.19, 2.3, 2.4], "H2–Mo(s)": [1.95], "H3–Mo(s)": [2.12], "C4–Mo(s)": [2.29, 2.53], "O5–Mo(s)": [2.17, 2.21], "C6–Mo(s)": [2.37], "C8–Mo(s)": [2.24, 2.29, 2.39], "C9–Mo(s)": [2.5], "H11–Mo(s)": [2.08], "O13–Mo(s)": [2.1, 2.16, 2.23]}, "own_bonds_Å": {"C1–C4": 1.46, "C4–O5": 1.38, "C4–C6": 1.47, "C6–C8": 1.49, "C8–C9": 1.53, "C9–H11": 1.14}, "bader_charge_e": -2.85, "bader_charges_e": {"C1": -0.65, "C4": 0.38, "O5": -1.08, "C6": -0.2, "C8": -0.57, "C9": -0.05, "O13": -1.11}, "work_function_eV": {"clean": 4.45, "with_it": 4.18}, "d_band_centre_of_the_bonded_atoms_when_clean_eV": -0.19, "largest_move_of_a_slab_atom_Å": 0.18, "wavenumbers_cm-1": "1490i 135 194 238 270 284 292 305 320 343 361 390 422 450 465 492 567 585 653 743 844 898 943 1019 1034 1080 1091 1171 1234 1269 1305 1362 1474 1491 2480 2557 2905 2951 2967", "structure_Å": "C1 0.00 0.00 0.62; H2 0.45 1.34 1.22; H3 0.84 -0.64 1.06; C4 -1.30 -0.46 1.08; O5 -1.58 -1.73 1.53; C6 -2.38 0.52 1.24; H7 -2.89 0.49 2.21; C8 -2.12 1.87 0.66; C9 -2.50 2.93 1.69; H10 -3.48 2.72 2.14; H11 -2.61 4.01 1.32; H12 -1.72 3.01 2.48; O13 1.05 2.46 1.18; Mo(s) -1.07 -0.63 -1.43; Mo(s) 1.85 -0.17 -0.74; Mo(s) -0.18 1.83 -0.56; Mo(s) -3.13 -1.38 0.05; Mo(s) -1.11 -3.29 0.03; Mo(s) -3.12 1.26 -1.42; Mo(s) -2.16 3.66 -0.68; Mo(s) 0.80 4.27 0.04; Mo(s) 2.79 2.21 0.01"}}, "run_times": ["a search for a fragment's poses with the learned potential PET-MAD (78 atoms): 319 s on 16 vCPUs (AMD EPYC).", "a search for a step's saddles with the learned potential PET-MAD (79 atoms): 834 s on 16 vCPUs (AMD EPYC).", "rev-vdW-DF2 search for a saddle and its ends in our DFT code, with the learned potential PET-MAD choosing the steps, 2 runs (79 atoms): 470 to 986 s each on 16 vCPUs (AMD EPYC).", "rev-vdW-DF2 relaxation of a slab in our DFT code (66 atoms): 29 s on 16 vCPUs (AMD EPYC).", "rev-vdW-DF2 single point on a slab in our DFT code, with a search for lower electronic states, 3 runs (66 to 79 atoms): 16 to 360 s each on 16 vCPUs (AMD EPYC).", "r²SCAN+rVV10 single point on a slab in our DFT code, with a search for lower electronic states, 2 runs (66 to 79 atoms): 117 to 144 s each on 16 vCPUs (AMD EPYC).", "optB88-vdW single point on a slab in our DFT code, with a search for lower electronic states, 2 runs (66 to 79 atoms): 36 to 66 s each on 16 vCPUs (AMD EPYC).", "RPBE single point on a slab in our DFT code, with a search for lower electronic states, 2 runs (66 to 79 atoms): 34 to 38 s each on 16 vCPUs (AMD EPYC).", "searches for saddles and their ends with a learned potential, and not DFT (79 atoms): 20 s on one shared H100.", "rev-vdW-DF2 force constants of an adsorbate by finite differences in our DFT code, 3 runs (79 atoms): 310 to 452 s each on 16 vCPUs (AMD EPYC)."]}